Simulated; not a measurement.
{"formula": "GeO2", "space_group": "P4_2/mnm", "property": "the elastic constants, and the bulk, shear and Young's moduli, in a hybrid", "method": {"name": "small strains in a hybrid, starting from the crystal as relaxed in PBE0", "program": "dft", "run_in": "PBE0", "as_run": ["The DFT code strained the relaxed crystal in PBE0. Its stresses are corrected for a coarse k-mesh by runs of r²SCAN."], "by_quantity": ["bulk modulus: PBE0, Hill's mean"], "in_general": "The crystal is strained slightly along each independent direction, in the hybrid that relaxed it and its own magnetic order. Each cell's atoms are relaxed on a coarse k-mesh, and r²SCAN's change of stress on a fine one corrects for that, except in a magnetic or correlated insulator, or where a strain nearly closes r²SCAN's gap. The moduli are Hill's means at 0 K. The DFT code relaxes the crystal and each strained cell's atoms, and gives the stresses. Our own scripts combine them and fit the constants."}, "notes": ["The DFT code strained the relaxed crystal in PBE0. Its stresses are corrected for a coarse k-mesh by runs of r²SCAN."], "values": {"bulk_modulus_in_GPa": 255, "shear_modulus_in_GPa": 151, "Young's_modulus_in_GPa": 379}, "structure": {"cell": {"a": 4.407, "c": 2.863}, "sites": [["Ge", "2a", 0, 0, 0], ["O", "4f", 0.3064, 0.3064, 0]], "relaxed_in": "PBE0", "starting_structure": "a measured one from the Crystallography Open Database"}, "notes_on_the_results": {"notes": ["Elastic constants in GPa (atoms relaxed under strains of about 1%, x along a and y in the plane of a and b): C₁₁ = 333, C₁₂ = 182, C₁₃ = 185, C₃₃ = 604, C₄₄ = 158, C₆₆ = 263.", "A polycrystal, by Hill's mean: bulk modulus 255 GPa, shear modulus 151 GPa, Young's modulus 379 GPa, Poisson's ratio 0.25.", "Held at PBE0's lattice and not its own, and with its atoms relaxed, r²SCAN gives a bulk modulus of 257 GPa and a shear modulus of 149 GPa."]}, "run_times": {"this_calculation": ["r²SCAN relaxation in a fixed cell for the elastic constants, 5 runs (6 atoms, 320 k-points): from 9 s (3 steps) to 15 s (4 steps) on 4 vCPUs, summing to 55 s.", "PBE0 relaxation in a fixed cell for the elastic constants, 4 runs (6 atoms, 108 k-points): from 24 s (3 steps) to 37 s (4 steps) on 16 vCPUs (AMD EPYC), summing to 2.0 min.", "r²SCAN single point for the elastic constants, 8 runs (6 atoms): from 2 s (108 k-points) to 6 s (320 k-points) on 4 vCPUs, summing to 21 s.", "Together these used 37 vCPU-minutes."]}}